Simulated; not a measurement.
{"formula": "MgIn2Sn5", "space_group": "Imm2", "property": "Mössbauer parameters", "of": {"nucleus": "119Sn"}, "method": {"name": "r²SCAN", "program": "dft", "known_error": "In our tests its isomer shifts missed 27 measured ones by 0.12 mm/s on average, and its splittings were typically a quarter off, and too large for tin(II)."}, "notes": ["The parameters are for atoms at rest. Velocities are for the γ ray of 23.87 keV. The splitting has the sign of eQVzz, for the excited level's tabulated quadrupole moment Q of −132 mb (Stone, IAEA, INDC(NDS)-0833, 2021). A site's number counts its element's sites in the structure's order.", "The isomer shift is against CaSnO₃ or SnO₂, from the density at the nucleus by a straight line that is fitted to the measured shifts of 27 sites. How well it ranks similar crystals hasn't been tested.", "Spin–orbit coupling is left out, which can move the gradients at and beside In and Sn. In our tests it moved some heavy elements' by next to nothing, and Bi's in Bi₂Se₃ by over half.", "The remaining notes are on the crystal's structure and ground state.", "r²SCAN puts grey tin, the reference for Sn, about 0.1 eV per atom too far below white tin, the metal (against the real difference in Mehl et al., arXiv:2010.07168). So a metal's formation energy can be about 0.1 eV too high for each Sn atom, as our fit to measured intermetallics also finds, with a wide scatter. That changes its energy above the hull only where elemental Sn is a competing phase."], "values": {"sites": {"Sn1": {"isomer_shift_mm_per_s": 2.87, "quadrupole_splitting_mm_per_s": 0.36, "Vzz_1e21_V_per_m2": -4.19, "asymmetry": 0.54, "Vzz_axis": "along c (towards a neighbouring Mg)"}, "Sn2": {"isomer_shift_mm_per_s": 2.81, "quadrupole_splitting_mm_per_s": 0.47, "Vzz_1e21_V_per_m2": -5.51, "asymmetry": 0.43, "Vzz_axis": "towards a neighbouring Mg"}}, "mean_isomer_shift_mm_per_s": 2.82}, "structure": {"cell": {"a": 6.82, "b": 9.148, "c": 6.73}, "sites": [["Mg", "2a", 0, 0, 0], ["In", "2b", 0, 0.5, 0.0174], ["In", "2b", 0, 0.5, 0.4943], ["Sn", "2a", 0, 0, 0.4769], ["Sn", "8e", 0.2349, 0.2512, 0.7474]], "relaxed_in": "r²SCAN", "starting_structure": "a calculated one from the Alexandria database"}, "ground_state": {"method": "r²SCAN", "program": "dft", "energy_above_hull_meV_per_atom": 158, "magnetic_order": "none"}, "notes_on_the_results": {"notes": ["At Sn2, a coarser mesh of k-points changes the quadrupole splitting by 0.03 mm/s.", "By Löwdin's projections, Sn1's valence shell holds 1.69 s and 2.43 p electrons, of which the p orbital along the axis of Vzz holds 0.92 electrons, and the two across it 0.75 each on average; Sn2's valence shell holds 1.65 s and 2.47 p electrons, of which the p orbital along the axis of Vzz holds 0.95 electrons, and the two across it 0.76 each on average. These counts move charge from anions to cations, so they compare only between sites with like neighbours, and to about 0.03 electron. In our tests an imbalance of under 0.2 electron followed the gradient poorly. In a few test crystals an s electron was worth about +3.6 mm/s of shift, and a p electron −0.4."]}, "run_times": {"this_property": ["r²SCAN single point with electric field gradients, 2 runs (8 atoms): 17 s (10×10×10 k-mesh) and 32 s (2,000 k-points) on 16 vCPUs (AMD EPYC).", "r²SCAN single point (8 atoms, 432 k-points): 41 s on 4 vCPUs (AMD EPYC).", "Together these used 16 vCPU-minutes."]}}